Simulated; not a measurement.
{"formula": "ZnFe2AsO4", "space_group": "C2/c", "property": "plasma frequency and Fermi velocity", "method": {"name": "r²SCAN+U (U = 2.5 eV on Fe)", "program": "The DFT code and BoltzTraP2 26.3.1", "known_error": "In our tests on 28 metals, its plasma frequencies missed the measured ones by 13% in the median and were mostly too high, most of all in the magnets Fe and FeSn, at 1.7 and 2.6 times the measured."}, "notes": ["These figures depend on the U, and this method can leave a real Mott insulator metallic.", "These are the figures of the magnetic order that is given, and can change much with that order.", "The remaining notes are on the crystal's structure and ground state.", "r²SCAN+U can choose the wrong magnetic order, or give one to a crystal that really has none."], "caution": "Some of these results are doubtful; see the notes after them.", "values": {"plasma_frequency_eV": null, "rms_fermi_velocity_1e5_m_per_s": null, "resistivity_times_mean_free_path_1e-16_ohm_m2": null}, "structure": {"cell": {"a": 8.194, "b": 8.766, "c": 6.037, "beta": 122.92}, "sites": [["Zn", "4c", 0.25, 0.25, 0], ["Fe", "4a", 0, 0, 0], ["Fe", "4d", 0.25, 0.25, 0.5], ["As", "4b", 0, 0.5, 0], ["O", "8f", 0.0366, 0.2588, 0.0343], ["O", "8f", 0.2067, 0.0224, 0.3865]], "relaxed_in": "r²SCAN+U (U = 2.5 eV on Fe)", "starting_structure": "a calculated one from the Alexandria database"}, "ground_state": {"method": "r²SCAN+U", "program": "dft", "energy_above_hull_meV_per_atom": 389, "magnetic_order": "antiferromagnetic"}, "notes_on_the_results": {"notes": ["The sums over the Fermi surface are at 300 K, without spin–orbit coupling. The plasma frequency is Drude's, unscreened. All electrons are taken to have one mean free path λ, which isn't calculated. Correlations that make electrons heavier are left out. The figures below failed a check, so they are only a guide, and aren't given as values.", "The plasma frequency is 2.66 eV along c, 0.27 normal to the bc plane and 0.20 along b, with a root mean square of 1.55. The root-mean-square velocity is 5.68 × 10⁵ m/s. On their own k-mesh, these sums have 0.032 states per eV and atom at the Fermi level.", "The resistivity times λ is 46.6 × 10⁻¹⁶ Ω m² along c, 2000 normal to the bc plane and 3700 along b, with a harmonic mean of 135. A product of over 999 isn't given as a value, since it is only rough, and the k-mesh's noise can make it far too low.", "These figures aren't settled: between the two densest k-meshes that were used, the lowest, the middle and the highest plasma frequency differ by 0.02, 0.04 and 0.17 eV, and their root mean square by 7%.", "A plasma frequency under 0.2 eV may be mostly the k-mesh's noise.", "These figures fail our check of the slopes at some points, where the interpolated ones are about 28% too shallow.", "The remaining notes are on the crystal's structure and ground state.", "The crystal comes out as a metal with its U, which suits insulators: a U favours moments, and an order of charges or orbitals that would open a gap can be missed."]}, "run_times": {"this_property": ["r²SCAN+U single point with band energies, 30 runs (16 atoms, 480 k-points, spin-polarised): from 72 s (bands at 320 k-points) to 2.6 min (bands at 857 k-points) on 16 vCPUs (AMD EPYC), summing to 55 min.", "BoltzTraP2, band interpolation and Boltzmann transport, 3 runs (16 atoms, 4 bands): from 2 s (221 irreducible k-points) to 11 s (1,666 irreducible k-points) on 4 vCPUs (Intel Xeon), summing to 16 s.", "BoltzTraP2, band interpolation and Boltzmann transport, 2 runs (16 atoms, 4 bands): 53 s (4,804 irreducible k-points) and 11 min (13,722 irreducible k-points) on 32 vCPUs (AMD EPYC).", "Together these used 21 vCPU-hours."]}}